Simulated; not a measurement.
{"formula": "Mg12IrIn6", "space_group": "R-3", "property": "orbital make-up of the electronic states", "method": {"name": "r²SCAN, with Löwdin's projections of the states", "program": "our DFT code", "known_error": "In our tests on 61 crystals, our DFT code and VASP agreed within 0.05 eV on a centre and 1 point on a share nine times in ten, but another choice of orbitals often changes a share by 10 to 60% of itself, and typically moves a centre by 0.1 eV, or by 0.3 for an early metal's d and 0.7 for a metal's p."}, "notes": ["Our DFT code projects the states on free atoms' orbitals, made orthogonal by Löwdin's method, and our own script averages over energy, so counts and shares are approximate.", "A shell's centre is the mean energy of the middle 80% of its filled states, over all its element's atoms, and its marks are the means around their 10% and 90% points. Its count includes its share of the bonds, so a formally empty shell has one too.", "Energies are from the Fermi level, and states are counted down to −12 eV, or −17 for In 5s and In 5p. A shell may have gaps between its marks, so its centre is a mean and needn't be a level. Weight in a distant band can pull a mark far out, and the centre too.", "Densities of states are of both spins, and are converged to about 5%, except beside narrow peaks and in dips. Those at the Fermi level are averaged over about 0.1 eV, so beside a steep edge they take in its tail.", "These states are calculated without spin–orbit coupling, which would split In 5p and Ir 5d."], "caution": "Some of these results are doubtful; see the notes after them.", "structure": {"cell": {"a": 10.562, "c": 12.866}, "sites": [["Mg", "18f", 0.038, 0.179, 0.8234], ["Mg", "18f", 0.0604, 0.8528, 0.4091], ["Ir", "3a", 0, 0, 0], ["In", "18f", 0.0281, 0.432, 0.7095]], "relaxed_in": "r²SCAN", "starting_structure": "a calculated one from the Alexandria database"}, "values": {"filled_shells": {"Ir 5d": {"electrons_per_atom": 8.5, "centre_eV": -2.69, "lower_mark_eV": -4.2, "upper_mark_eV": -1.2}, "In 5s": {"electrons_per_atom": 1.5, "centre_eV": -5.85, "lower_mark_eV": -8.6, "upper_mark_eV": -1.5}, "In 5p": {"electrons_per_atom": 3.2, "centre_eV": -3.08, "lower_mark_eV": -6.3, "upper_mark_eV": -0.7}}, "states_at_the_fermi_level_per_eV_per_atom": 0.31, "mean_states_per_eV_per_atom_in_ranges_from_the_fermi_level": {"−1.5 to 0 eV": 0.35, "−0.3 to 0 eV": 0.35, "0 to 0.3 eV": 0.35, "0 to 1.5 eV": 0.4}, "shares_at_the_fermi_level_percent": {"In 5p": 35, "In 5s": 9, "Ir 5d": 7, "the rest": 48}, "states_at_the_fermi_level_per_eV_per_atom_of_its_element": {"Ir 5d": 0.44, "In 5s": 0.087, "In 5p": 0.35}}, "ground_state": {"method": "r²SCAN", "program": "our DFT code", "energy_above_hull_meV_per_atom": 71, "magnetic_order": "none"}, "notes_on_the_results": {"notes": ["Within 1.5 eV of the Fermi level the density of states, per eV and atom and averaged over about 0.1 eV, is highest (0.46) at +0.85 eV. Within 1.5 eV of the Fermi level it is lowest (0.30) at −1.15 eV.", "The rest of the states lies in shells that aren't named, such as most elements' outer s, or in no orbital, as between the atoms. At the Fermi level it is so large that the named shells are a poor description. Most metals' empty p shells aren't projected on, so their neighbours' counts and shares take in part of that weight."]}, "run_times": {"this_property": ["Our DFT code, r²SCAN single point with density of states (19 atoms, 5×5×5 k-mesh, 9×9×9 k-mesh for the density of states): 57 s on 16 vCPUs (Intel Xeon)."]}}